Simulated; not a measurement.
{"formula": "Zr2NbIn", "space_group": "P4/mmm", "property": "relaxed structure and formation energy", "method": {"name": "r²SCAN", "program": "dft", "known_error": "On alloys and other crystals with few anions or none in our tests, it missed measured formation enthalpies by 0.05 eV per atom and volumes by 1.5% on average. Its competing phases and elements may have used any of our builds. Put on one zero, their energies agreed within 0.13 meV per atom in nine of ten, but about one magnetic run in fifty ended in another state."}, "notes": ["A learned potential took the relaxation's first steps, and DFT finished it. No distortion of lower symmetry was looked for, except any that an order of spins or orbitals brings, so the crystal may be unstable against one.", "The hull is built from a list of measured and predicted phases of these elements, in the same method. Most of those were relaxed by a learned potential and then loosely by DFT, which in a few left the potential's cell as it was.", "In our tests the cohesive energies of 22 transition metals missed by 0.4 eV per atom on average, and a compound carries its elements' errors in proportion.", "The states at the Fermi level are averaged over about 0.1 eV.", "The formation energy is relative to ω-Zr (lower in r²SCAN than its usual form), bcc Nb and tetragonal In.", "Our list of phases has no other structure of this formula, so none was compared.", "r²SCAN can give a metal moments that are too large, or that the real one lacks, and can choose the wrong order."], "values": {"formation_energy_eV_per_atom": -0.192, "energy_above_hull_meV_per_atom": 70, "cohesive_energy_eV_per_atom": 5.24, "band_gap_eV": 0.0, "states_at_fermi_level_per_eV_per_atom": 0.75, "unenhanced_sommerfeld_coefficient_mJ_per_K2_per_mol_of_atoms": 1.78, "density_g_per_cm3": 7.68, "volume_Å3_per_atom": 21.09, "magnetic_order": "antiferromagnetic", "kind_of_order_is_decided_in_this_method": true, "net_moment_μB_per_formula_unit": 0.0, "dimensions_of_bonding": 3, "is_polar": false, "nearest_neighbours_Å": {"Zr–In": 3.05, "Zr–Nb": 3.05}, "neighbours": {"Zr": "4 Nb at 3.05 Å, 4 In at 3.05 Å and 4 Zr at 3.24 Å [cuboctahedron]", "Nb": "8 Zr at 3.05 Å and 4 In at 3.24 Å [cuboctahedron]", "In": "8 Zr at 3.05 Å and 4 Nb at 3.24 Å [cuboctahedron]"}, "lowest_mixture_of_other_formulas": [{"formula": "Zr5In3", "space_group": "I4/mcm", "share_of_atoms": 0.5, "formation_energy_eV_per_atom": -0.375, "structure_is_by_analogy": true}, {"formula": "Zr3In", "space_group": "Pm-3m", "share_of_atoms": 0.25, "formation_energy_eV_per_atom": -0.298, "structure_is_from": "the Materials Project"}, {"formula": "Nb", "share_of_atoms": 0.25}], "energy_above_that_mixture_meV_per_atom": 70}, "structure": {"cell": {"a": 4.576, "c": 4.029}, "sites": [["Zr", "2e", 0, 0.5, 0.5], ["Nb", "1a", 0, 0, 0], ["In", "1c", 0.5, 0.5, 0]], "relaxed_in": "r²SCAN", "before_relaxation": {"source": "a calculated one from the Alexandria database", "space_group": "P4/mmm", "cell": {"a": 4.594, "c": 4.007}, "sites": [["Zr", "2e", 0, 0.5, 0.5], ["Nb", "1a", 0, 0, 0], ["In", "1c", 0.5, 0.5, 0]]}}, "run_times": {"relaxation_and_ground_state": ["The learned potential PET-MAD, first guess at the structure, which DFT may not use (4 atoms): 8 s on 4 vCPUs (AMD EPYC).", "r²SCAN single point, 9 runs: from 8 s (4 atoms, 108 k-points, spin-polarised) to 36 s (8 atoms, 192 k-points, spin-polarised, light settings) on 4 vCPUs (Intel Xeon), summing to 3.1 min.", "r²SCAN single point (8 atoms, 1,458 k-points, spin-polarised): 62 s on 16 vCPUs (Intel Xeon).", "r²SCAN relaxation (4 atoms, 432 k-points, spin-polarised, 10 steps): 55 s on 4 vCPUs (Intel Xeon).", "r²SCAN relaxation, 3 runs (spin-polarised): from 23 s (8 atoms, 216 k-points, 5 steps) to 47 s (4 atoms, 2,916 k-points, 7 steps) on 16 vCPUs (Intel Xeon), summing to 1.8 min.", "r²SCAN single point (8 atoms, 180 k-points, spin-polarised, light settings): 80 s on 4 vCPUs (Intel Xeon).", "r²SCAN single point with band energies (8 atoms, 1,458 k-points, bands at 247 k-points, spin-polarised): 38 s on 16 vCPUs (Intel Xeon).", "Together these used 77 vCPU-minutes."]}}